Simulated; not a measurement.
{"formula": "Fe4Rh5Cu", "space_group": "P4/mmm", "property": "magnetic ground state among collinear orders", "method": {"name": "r²SCAN", "program": "dft", "known_error": "On metals of V to Ni other than oxides and halides in our tests, it told rightly whether a magnet has a net moment or is an antiferromagnet in 82 of 96, made strong magnets' net moments 14% too large on average, and gave moments to 13 of 22 that have no magnetic order. Its competing phases and elements may have used any of our builds. Put on one zero, their energies agreed within 0.13 meV per atom in nine of ten, but about one magnetic run in fifty ended in another state."}, "notes": ["The moments are spins alone, and a site's is that within a sphere whose radius is about 0.4 of its atom's shortest bond.", "A label such as Fe1 counts that element's sites, in the structure's order.", "Moments that are too large can reverse the polarisation's sign, as they do in iron.", "r²SCAN puts the magnetic metals Cr, Fe and Co too low in energy beside many of their compounds, so one that has been made can seem unstable, most of all where that element is among its competing phases.", "In our tests r²SCAN made most magnetic metals' net moments too large, a few by over half. A weak moment can be several times too large, and even a large one may not be real."], "caution": "Some of these results are doubtful; see the notes after them.", "values": {"magnetic_order": "ferromagnetic", "kind_of_order_is_decided_in_this_method": true, "net_moment_μB_per_formula_unit": 18.4, "magnetisation_T": 1.62, "site_moments_μB": {"Fe1": 3.47, "Fe2": 3.4, "Rh1": 1.11, "Rh2": 1.1, "Rh3": 0.9, "Cu": 0.07}, "spin_polarisation_at_fermi_level_percent": -54, "list_of_orders": [{"order": "parallel spins", "energy_meV_per_magnetic_atom": 0}, {"order": "spins opposed in none of the Fe2–Fe2 pairs at 3.00 Å, none of the Fe1–Fe1 pairs at 3.01 Å, none of the Fe1–Fe2 pairs at 3.02 Å and all of the Fe2–Fe2 pairs at 5.66 Å", "energy_meV_per_magnetic_atom": 29}, {"order": "spins opposed in none of the Fe2–Fe2 pairs at 3.00 Å, 1/5 of the Fe1–Fe1 pairs at 3.01 Å, none of the Fe1–Fe2 pairs at 3.02 Å and none of the Fe2–Fe2 pairs at 5.66 Å", "energy_meV_per_magnetic_atom": 54}, {"order": "spins opposed in all of the Fe2–Fe2 pairs at 3.00 Å, all of the Fe1–Fe1 pairs at 3.01 Å, all of the Fe1–Fe2 pairs at 3.02 Å and none of the Fe2–Fe2 pairs at 5.66 Å", "energy_meV_per_magnetic_atom": 168}]}, "structure": {"cell": {"a": 3.003, "c": 14.717}, "sites": [["Fe", "2g", 0, 0, 0.1024], ["Fe", "2g", 0, 0, 0.3078], ["Rh", "1c", 0.5, 0.5, 0], ["Rh", "2h", 0.5, 0.5, 0.2017], ["Rh", "2h", 0.5, 0.5, 0.4002], ["Cu", "1b", 0, 0, 0.5]], "relaxed_in": "r²SCAN", "starting_structure": "a calculated one from the Alexandria database"}, "ground_state": {"method": "r²SCAN", "program": "dft", "energy_above_hull_meV_per_atom": 9}, "notes_on_the_results": {"notes": ["By their coarse meshes of k-points, the list's energies can be several meV off.", "The polarisation is averaged over about 0.1 eV, and is negative since it favours the minority spin.", "This is the lowest state found from 27 collinear starts. The list's distances and energies, per Fe, are from rougher runs with fewer k-points, on the structure relaxed from parallel spins. With the two compared states relaxed and with the full k-points, the best other state lies 31 meV per Fe higher. The list leaves out further states, from +76 up.", "The ground state leaves out spin–orbit coupling, which is strong on Rh, and can change or remove the moments, and with them the order and any gap."]}}